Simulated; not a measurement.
{"material": "amorphous Ni₇₁Nb₂₉", "nominal_atomic_percent": {"Nb": 29.0, "Ni": 71.0}, "how_its_cells_were_made": "The learned potential PET-MAD-S 1.6 cooled 6 melts of about 100 atoms (starting temperature 1800 to 2000 K) at 14 to 46 K/ps, with its pressure corrected to DFT's, to 45% of their starting temperature, and then to 300 K in a few ps. VASP, in r²SCAN at one k-point, with collinear spin from a ferromagnetic start, then relaxed each glass's atoms and volume at 0 K. So fast a quench leaves more disorder than a real glass has, and the composition may really crystallise or unmix.", "cell": "Number 3 of 6. One cell's values scatter about the glass's.", "atoms_in_the_cell": {"Nb": 28, "Ni": 69}, "structure": {"method": "A learned potential's quench, relaxed in r²SCAN by VASP.", "cubic_cell_side_angstrom": 10.711, "positions_angstrom": {"Nb": [[9.41, 7.79, 5.9], [1.98, 1.36, 0.49], [6.25, 4.9, 6.81], [10.61, 3.63, 7.19], [4.54, 0.97, 7.46], [0.46, 8.95, 8.06], [0.55, 3.59, 3.98], [6.95, 3.98, 3.75], [3.85, 4.18, 4.8], [8.2, 7.1, 0.39], [4.65, 7.24, 2.5], [4.76, 10.03, 10.0], [9.36, 3.07, 1.58], [4.98, 8.51, 5.48], [6.17, 10.44, 2.84], [5.39, 3.56, 0.14], [8.82, 0.61, 10.07], [1.98, 5.88, 0.62], [1.46, 0.41, 4.62], [9.47, 4.84, 9.64], [2.48, 6.7, 8.59], [1.72, 9.01, 10.67], [9.27, 10.13, 3.62], [5.87, 7.38, 8.82], [3.38, 3.73, 7.67], [0.76, 6.36, 3.43], [1.8, 7.81, 5.98], [7.82, 1.09, 6.68]], "Ni": [[6.07, 8.54, 0.94], [7.73, 2.83, 10.31], [10.16, 10.15, 5.97], [7.65, 4.7, 1.09], [8.63, 9.64, 7.82], [2.27, 7.84, 2.07], [2.91, 3.71, 10.48], [0.19, 1.46, 2.69], [5.91, 2.69, 5.86], [0.46, 0.29, 9.56], [5.09, 4.66, 2.38], [5.72, 6.11, 0.47], [7.64, 9.64, 5.52], [9.96, 1.28, 7.77], [1.31, 0.61, 7.03], [10.01, 1.72, 5.14], [6.9, 8.29, 3.72], [10.6, 8.03, 1.46], [4.08, 1.74, 9.72], [6.12, 9.72, 7.53], [2.94, 8.87, 4.0], [5.09, 2.27, 3.56], [4.41, 1.33, 1.42], [3.19, 10.11, 6.08], [2.63, 10.58, 8.8], [3.91, 9.57, 1.57], [0.13, 6.31, 7.6], [8.2, 3.12, 8.05], [9.11, 7.45, 3.23], [3.14, 6.5, 4.37], [5.74, 3.11, 8.42], [7.28, 9.27, 9.7], [6.6, 0.36, 0.53], [10.41, 2.61, 9.87], [6.7, 2.4, 1.86], [9.2, 4.93, 3.28], [3.88, 0.18, 3.57], [5.59, 6.15, 4.64], [8.27, 9.33, 1.43], [3.77, 8.67, 7.95], [8.67, 7.31, 8.64], [1.8, 2.2, 8.7], [9.72, 9.02, 10.07], [8.48, 0.94, 1.97], [7.9, 6.02, 4.93], [0.5, 8.76, 3.9], [1.23, 4.57, 9.12], [6.98, 7.48, 6.57], [8.51, 3.6, 5.58], [10.16, 5.62, 1.28], [10.45, 10.44, 1.13], [3.67, 1.71, 5.36], [1.04, 3.54, 1.32], [5.6, 0.27, 5.3], [7.06, 5.12, 9.3], [2.61, 2.21, 3.0], [1.73, 2.73, 5.89], [7.03, 6.32, 2.6], [8.58, 5.46, 7.25], [6.59, 1.02, 8.94], [3.91, 7.64, 10.63], [1.84, 5.2, 6.1], [2.69, 4.68, 2.64], [4.56, 5.29, 9.14], [10.2, 5.46, 5.42], [0.18, 6.92, 9.94], [1.81, 10.29, 2.32], [7.51, 1.5, 4.21], [4.13, 6.33, 6.73]]}}, "density": {"method": "The volume that VASP's r²SCAN gave after the learned potential's quench.", "known_error": "Against 31 measured amorphous metals it was 3% high on average, and its root-mean-square error in a change was 9%.", "g_per_cm3": 8.99}}